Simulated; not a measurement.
{"formula": "Lu(SeO3)F", "space_group": "P2_1/m", "property": "point defect", "of": {"defect": "Mn on Lu's site"}, "method": {"name": "r²SCAN supercell at one k-point, searched from several starting structures in PBEsol, corrected for its size, and set against HSE06's band edges", "program": "VASP 6.6.1, with our DFT code for the band edges and the permittivity, and pydefect 0.10.1 for the correction", "known_error": "Twenty-nine levels of Ti to Cu, nearly all in tetrahedral semiconductors, were 0.2 eV from measured ones on average, but both in gaps of over 3.5 eV were 0.8 too high; formation energies were 0.5 eV off for Schottky and Frenkel pairs, nearly all in halides, and a like calculation of neutral oxygen vacancies was 0.8 eV off."}, "notes": ["Charges from +4 to −4 were calculated, in a supercell of 48 atoms whose images lie 9.5 Å apart. There, at one mean-value k-point, away from Γ, VASP relaxed 53 defect structures with PBEsol, and then, with r²SCAN, the best at each charge that the defect held. A relaxation stops, often at its first step in the second functional, once it is predicted to gain under 4 meV more in the first or 8 meV in the second, and that gain is counted. One that runs out of steps may have up to 50 meV left. The size correction (after Kumagai and Oba) uses a static permittivity of 4.9 to 10.1 by axis.", "Only the nearest neighbours are listed, so longer bonds may be left out.", "The remaining notes are on the crystal's structure and ground state.", "The gap in r²SCAN is typically 20 to 30% too narrow, by our tests."], "caution": "Some of these results are doubtful; see the notes after them.", "values": {"stable_charges": null, "transition_levels": null, "formation_energy_with_fermi_level_at_valence_band_top_eV": null, "formation_energy_with_fermi_level_in_mid_gap_eV": null}, "structure": {"cell": {"a": 4.304, "b": 6.89, "c": 6.485, "beta": 95.08}, "sites": [["Lu", "2e", 0.0382, 0.25, 0.129], ["Se", "2e", 0.8181, 0.25, 0.6472], ["O", "2e", 0.0809, 0.25, 0.4732], ["O", "4f", 0.0499, 0.5725, 0.1796], ["F", "2e", 0.5372, 0.25, 0.1368]], "relaxed_in": "r²SCAN", "starting_structure": "a calculated one from the Materials Project"}, "ground_state": {"method": "r²SCAN", "program": "our DFT code", "energy_above_hull_meV_per_atom": 2, "magnetic_order": "none"}, "notes_on_the_results": {"notes": ["The band edges are HSE06's, by our DFT code, 5.4 eV apart. Aligned by the mean electrostatic potential, HSE06's valence-band top lies 0.61 eV below r²SCAN's, and its conduction-band bottom 0.48 eV above r²SCAN's, whose gap is 4.32 eV with the supercell's settings. Unless it is said below, a deep level stays put while those edges move, so its depth changes by that edge's shift.", "The defect's levels aren't settled, since at a charge of +2 a run didn't finish or didn't settle, and at a charge of +4 and −4 the whole cell rearranged. Started from the same rearrangement, the perfect supercell gains nothing that matters in PBEsol, so the rearrangement is the defect's own, and reaches too far for this cell.", "The study goes on without counting those runs of the defect, so none of the numbers below is settled. That leaves no calculated state at a charge of −4, though one there may be stable. It may lie far lower, so any formation energy below may be far too high, and any charge beyond those that were calculated is a guess. As the Fermi level rises through the gap, the defect's charge goes from +1 to 0, then −1, then −3. (+1/0) lies 0.95 eV above the valence-band top and 4.46 eV below the conduction-band bottom. (0/−1) lies 2.06 eV above the valence-band top and 3.36 eV below the conduction-band bottom. (−1/−3) lies 4.14 eV above the valence-band top and 1.27 eV below the conduction-band bottom. It takes more than one electron at once (negative U), and there the charge −2 lies 0.15 eV higher.", "At a charge of +1, with three unpaired electrons and 94% of the atoms' spin on one Mn, it has 4 O at 1.84 to 1.98 Å and 2 F at 1.88 Å, where Lu had 2 F at 2.15 Å and 5 O at 2.22 to 2.35 Å (of which 1 O is now 3.62 Å away), and 2 O atoms have moved 1.2 to 1.3 Å off their sites. At a charge of 0, with four unpaired electrons and 94% of the atoms' spin on one Mn, it has 3 O at 1.95 to 2.05 Å and 2 F at 1.95 to 1.99 Å, where Lu had 2 F at 2.15 Å and 5 O at 2.22 to 2.35 Å (of which 2 O are now 2.72 to 2.74 Å away). At a charge of −1, with five unpaired electrons and 96% of the atoms' spin on one Mn, it has 2 F at 2.13 to 2.16 Å and 5 O at 2.19 to 2.40 Å, where Lu had 2 F at 2.15 Å and 5 O at 2.22 to 2.35 Å. At a charge of −3, with three unpaired electrons and 74% of the atoms' spin on one Mn, it has 2 F at 2.10 Å and 5 O at 2.18 to 2.49 Å, where Lu had 2 F at 2.15 Å and 5 O at 2.22 to 2.35 Å.", "Formation energy, not settled: 0.69 eV with the Fermi level in mid-gap (0.38 eV at the valence-band top and −4.56 eV at the conduction-band bottom), under the conditions of growth that favour the defect most, with chemical potentials, counted from the elements at 0 K, of −3.64 eV for Mn and −8.73 eV for Lu, in equilibrium with elemental Se, solid LuF₃ (structure by analogy), solid Lu₃(SeO₃)₄F, solid MnO₂ from the Materials Project and solid Mn(SeO₃)₂ from the Materials Project. Where the energy is below zero, the defect would form until it had moved the Fermi level. These energies put the crystal 2 meV per atom above its competing phases of other formulas, which is within the functional's error, so it is taken as level with them, which narrows the chemical potentials' range or fixes them.", "At a charge of 0 the defect can capture an electron from the conduction-band bottom, which frees 3.36 eV. Its luminescence isn't settled, since its levels aren't, so these numbers are only for information. The atoms then move, by 4.9 amu^½ Å in mass-weighted distance, and give 1.64 eV to phonons, so the emission peaks at 1.72 eV. Of that relaxation, 0.44 eV is the correction for the cell's size, mostly for the ions' polarisation beyond it. The motion and its forces are only those within the cell. By the forces that set off that motion, the phonons' mean energy is 63 meV, and so the Huang–Rhys factor is 26. That makes the band 0.75 eV wide at half its height in the cold, and 0.82 eV at 300 K. The two states' parabolas cross 0.45 eV up, which is the classical barrier to capture without light. Any error in HSE06's gap passes into these energies.", "At a charge of +4, +2, −2, −3 and −4 at least one starting structure didn't settle, or rearranged the whole cell, and is left out. Where Mn has a partly filled d or f shell, its levels are less sure, since r²SCAN misplaces such a shell. The spin isn't settled, since with five unpaired electrons the charge of −3 lies only about 0.01 eV higher than with three. At a charge of +2 a state with four unpaired electrons lay lowest in PBEsol, but had some of its charge in a band. So the one that was kept, with two unpaired electrons, may be an excited state, and that charge more stable than it seems.", "These further numbers aren't settled. States at a charge of +4 and −4 aren't counted, since the whole cell rearranged. If they are counted, then by r²SCAN's own states, at +4, +3, +2, +1, 0, −1, −2, −3 and −4, the uncounted state at a charge of +4 misses being stable by 0.62 eV, and the uncounted state at a charge of −4 misses being stable by 2.46 eV.", "Another form of this crystal is 1 meV per atom lower, so this one may be unstable to a distortion that this supercell can't hold."]}, "run_times": {"this_property": ["Our DFT code, r²SCAN single point (12 atoms, 48 k-points): 7 s on 4 vCPUs (AMD EPYC).", "Our DFT code, HSE06 single point with band energies (12 atoms, 36 k-points, bands at 2 k-points): 46 s on 16 vCPUs (Intel Xeon).", "Our DFT code, r²SCAN single point with band energies (12 atoms, 112 k-points, bands at 4 k-points): 7 s on 4 vCPUs (AMD EPYC).", "Our DFT code, r²SCAN DFPT Γ-point phonons, permittivity and Born charges with their ground state (12 atoms, 48 k-points, further k-points of its own for the field's response): 30 s on 16 vCPUs (AMD EPYC).", "pydefect, finite-size charge corrections, 60 runs: 2 to 3 s each on 4 vCPUs (AMD EPYC), summing to 2.3 min.", "Its runs, timed or not, include those on the perfect crystal, and any on an element, but not those behind its hull of competing phases."]}}